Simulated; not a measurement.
{"formula": "Y6Pt2Te3S", "space_group": "C2/m", "property": "band gap", "method": {"name": "HSE06, without phonons or spin–orbit coupling, but for the values that name the coupling", "program": "dft", "known_error": "In our tests HSE06 closed several narrow gaps, of up to 0.3 eV, and an optical one of 0.75 eV. A zero can also be false where the real crystal has a lower symmetry."}, "notes": ["The calculation keeps the crystal's symmetry, so it could miss a gap that needs orbitals or charges to order, or atoms to pair."], "structure": {"cell": {"a": 7.138, "b": 12.385, "c": 7.559, "beta": 108.23}, "sites": [["Y", "4i", 0.2304, 0, 0.2137], ["Y", "8j", 0.242, 0.3297, 0.2136], ["Pt", "4g", 0, 0.1673, 0], ["Te", "2c", 0, 0, 0.5], ["Te", "4h", 0, 0.3368, 0.5], ["S", "2b", 0, 0.5, 0]], "relaxed_in": "r²SCAN+rVV10", "starting_structure": "a calculated one from the Alexandria database"}, "values": {"band_gap_eV": 0.0, "band_gap_with_spin_orbit_eV": 0.0}, "ground_state": {"method": "r²SCAN+rVV10", "program": "dft", "energy_above_hull_meV_per_atom": 40, "band_gap_eV": 0.0, "band_gap_with_spin_orbit_eV": 0.0, "magnetic_order": "none"}, "notes_on_the_results": {"notes": ["When HSE06 is made self-consistent with spin–orbit coupling, there is still no gap."]}, "run_times": {"this_property": ["HSE06 single point with band energies (12 atoms, 4×4×4 k-mesh, bands at 10 k-points): 45 s on 16 vCPUs (AMD EPYC).", "HSE06 single point (12 atoms, 4×4×4 k-mesh): 35 s on 16 vCPUs (AMD EPYC).", "r²SCAN+SOC single point with band energies (12 atoms, 100 k-points, with a search for the band edges over many further k-points): 27 s on 16 vCPUs (AMD EPYC).", "HSE06+SOC single point with band energies (12 atoms, 4×4×4 k-mesh, bands at 1 k-point): 3.8 min on 32 vCPUs (AMD EPYC).", "r²SCAN single point (12 atoms, 30 k-points): 9 s on 4 vCPUs (AMD EPYC).", "r²SCAN single point (12 atoms, 294 k-points): 13 s on 16 vCPUs (AMD EPYC).", "r²SCAN single point with band energies (12 atoms, 160 k-points, bands at 241 k-points): 20 s on 16 vCPUs (AMD EPYC).", "Together these used 2.7 vCPU-hours."]}}